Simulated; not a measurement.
{"material": "amorphous Zr₇₄Hf₂₀Si₆ oxide", "nominal_atomic_percent": {"Hf": 6.67, "O": 66.67, "Si": 2.0, "Zr": 24.67}, "how_its_cells_were_made": "The learned potential PET-MAD-S 1.6 cooled 6 melts of about 102 atoms (starting temperature 3700 to 4100 K) at 81 to 260 K/ps, with its pressure corrected to DFT's, to 45% of their starting temperature, and then to 300 K in a few ps. VASP, in r²SCAN+rVV10 without spin, then relaxed each glass's atoms and volume at 0 K. Springs kept the hot anions from pairing. So fast a quench leaves more disorder than a real glass has, and the composition may really crystallise or unmix.", "cell": "Number 1 of 6. One cell's values scatter about the glass's.", "atoms_in_the_cell": {"Hf": 7, "O": 68, "Si": 2, "Zr": 25}, "structure": {"method": "A learned potential's quench, last relaxed in r²SCAN+rVV10 by our DFT code.", "cubic_cell_side_angstrom": 10.847, "positions_angstrom": {"Hf": [[5.42, 10.67, 2.9], [5.9, 2.64, 1.3], [9.37, 7.53, 5.69], [3.57, 7.28, 2.77], [10.52, 9.28, 0.5], [2.83, 10.7, 0.93], [6.92, 10.68, 6.14]], "O": [[6.63, 5.28, 7.57], [2.76, 5.94, 4.12], [0.4, 8.67, 6.14], [9.23, 2.09, 1.96], [3.39, 0.14, 2.95], [0.87, 10.05, 2.02], [7.0, 7.38, 9.4], [9.5, 5.39, 2.85], [0.17, 6.46, 4.76], [4.71, 8.78, 3.71], [7.01, 4.14, 1.71], [7.34, 1.48, 0.14], [3.82, 10.54, 9.71], [7.04, 7.06, 1.59], [9.91, 1.57, 10.36], [0.82, 5.74, 7.37], [1.72, 1.65, 1.27], [4.03, 3.52, 1.65], [3.74, 8.84, 1.14], [7.74, 2.99, 8.11], [7.82, 7.23, 4.21], [3.99, 4.43, 8.62], [9.03, 5.42, 5.97], [5.3, 1.42, 7.9], [4.12, 6.42, 0.84], [7.5, 1.69, 5.67], [1.24, 4.23, 1.85], [6.01, 5.03, 10.03], [6.64, 9.68, 10.1], [3.1, 5.26, 6.45], [6.42, 9.43, 1.73], [1.76, 7.13, 1.64], [5.88, 9.57, 7.58], [7.98, 0.3, 8.01], [7.38, 10.34, 4.06], [2.22, 2.5, 6.89], [5.08, 0.28, 5.09], [9.67, 9.65, 9.51], [1.79, 0.27, 4.94], [0.17, 7.38, 10.41], [10.41, 4.88, 0.08], [4.33, 7.83, 9.58], [8.99, 10.47, 1.24], [3.32, 10.68, 6.9], [6.48, 4.74, 4.81], [0.1, 3.58, 8.86], [0.03, 0.47, 7.54], [2.08, 8.45, 4.07], [9.65, 7.89, 1.66], [5.15, 2.64, 10.22], [9.66, 7.65, 7.92], [4.84, 0.66, 1.0], [5.23, 3.39, 6.41], [1.49, 9.65, 10.48], [8.61, 3.46, 4.24], [2.16, 5.71, 9.85], [3.69, 2.94, 4.41], [9.87, 2.81, 6.49], [6.44, 1.62, 2.93], [2.0, 8.27, 8.41], [5.09, 5.99, 3.29], [2.34, 3.23, 10.06], [8.6, 5.39, 9.22], [9.66, 8.84, 4.1], [10.12, 0.67, 4.49], [0.89, 3.11, 4.35], [8.13, 9.04, 6.45], [3.56, 8.11, 6.24]], "Si": [[8.83, 1.16, 0.71], [7.07, 5.8, 9.06]], "Zr": [[4.03, 1.72, 6.25], [10.45, 5.88, 9.05], [7.71, 3.83, 6.14], [5.71, 3.47, 8.42], [3.95, 9.1, 8.04], [7.15, 5.55, 3.04], [10.29, 4.58, 4.51], [1.92, 6.84, 5.82], [2.07, 4.22, 8.07], [7.92, 9.06, 8.54], [5.6, 0.54, 9.78], [3.41, 9.74, 4.98], [0.48, 9.82, 3.93], [8.38, 1.5, 3.77], [3.85, 4.63, 10.67], [8.03, 8.62, 2.78], [0.32, 9.29, 8.07], [2.36, 2.86, 2.76], [10.84, 6.14, 1.53], [0.57, 3.1, 0.07], [9.38, 1.85, 8.28], [0.57, 1.63, 5.84], [2.46, 7.62, 10.52], [5.76, 8.05, 0.3], [4.4, 4.79, 4.92]]}}, "density": {"method": "The volume that VASP's r²SCAN+rVV10 gave after the learned potential's quench.", "known_error": "It was 4% from the measured density (root mean square) in 45 oxide glasses and dense films.", "g_per_cm3": 6.08}, "thermal_conductivity": {"method": "Calculated by the harmonic theory of Allen and Feldman, in r²SCAN+rVV10 without spin, by our plane-wave PAW DFT code. That relaxed the cell's atoms again at its volume, to 0.003 eV/Å, and found its force constants by perturbation theory, at 500 eV and Γ. They were interpolated to 4×4×4 wavevectors, with the long-ranged forces of the Born charges. A mode's diffusivity sums its couplings to the others by the heat flux, and we gave that sum's delta function a Gaussian's standard deviation of 1.2 meV, which is four spacings of the lower half of the modes. The modes have Bose–Einstein statistics, and the structure is frozen at every temperature. Anharmonicity, the long free paths of sound waves, any electrons' heat and a film's interfaces are left out.", "known_error": "It usually reads low, and it failed its check on films. For about 55 bulk oxide glasses at room temperature, it gave a median 0.8 of the measured value, and 0.65 to 1.1 for eight in ten. About a quarter of those were measured as diffusivities, which we multiplied by our own heat capacities. For 19 oxide and nitride films the median was 0.8 too, but that range was 0.5 to 1.6, and it predicted the changes between one laboratory's films no better than assuming none. In–Zn and In–Ga–Zn oxides read 0.45 to 0.75, and no oxide of Hf or Zr could be checked. Other temperatures are nearly unchecked, and the cold values can be much lower still, as Si₃N₄'s was at 100 K.", "at_300_k_w_per_m_k": 0.922, "along_x_y_and_z_at_300_k_w_per_m_k": [0.919, 0.867, 0.979], "by_temperature_w_per_m_k": {"100 K": 0.441, "150 K": 0.627, "200 K": 0.762, "250 K": 0.856, "300 K": 0.922, "400 K": 1.0, "500 K": 1.05, "600 K": 1.07}}, "dielectric_response": {"method": "Perturbation theory in r²SCAN+rVV10 by our DFT code, on a shifted 2×2×2 mesh, with the ions' part from the harmonic modes at Γ. One soft mode can dominate that part in a cell.", "known_error": "These weren't themselves checked against measurements. In 356 oxide cells both constants were a median 2% above those of a method in VASP, whose static constant erred by about 25% against measured oxides. That one was 1.6 to 1.8 times too high for five of nine films with much La or Zr, and only 0.4 to 0.6 of the four highest measured constants, those of Nb₂O₅, SrTa₂O₆, LaLuO₃ and a bismuth borate.", "electronic_dielectric_constant": 4.47, "static_dielectric_constant": 19.8, "mean_born_charges_e": {"Hf": 5.05, "O": -2.5, "Si": 3.69, "Zr": 5.09}}, "notes_on_the_results": {"remarks": ["2 of the 6 melts showed Bragg peaks at first, and ended amorphous only when cooled again, faster."]}, "run_times": ["r²SCAN+rVV10 relaxation, perturbation theory with a field and Allen–Feldman sums in our DFT code (102 atoms): 720 s on 16 vCPUs (AMD EPYC)."]}